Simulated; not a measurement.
{"formula": "Tl3Ce2NpSe6", "space_group": "C2/m", "property": "magnetic ground state among collinear orders", "method": {"name": "r²SCAN+rVV10", "program": "dft", "known_error": "On compounds of Ce, Yb and the actinides in our tests, it told rightly whether a magnet has a net moment or is an antiferromagnet in 29 of 41, and gave moments to 30 of 43 that have no magnetic order."}, "notes": ["The moments are spins alone, and a site's is that within a sphere whose radius is about 0.4 of its atom's shortest bond.", "A label such as Se1 counts that element's sites, in the structure's order.", "The values with spin–orbit coupling rest on a further run, with no atom moved and the spins started along c. All the others leave it out. A small change in Ce's spin doesn't show that the coupling matters little.", "r²SCAN leaves the 4f electron of trivalent Ce at the Fermi level, which can make an insulator a metal. A partly filled 4f shell has several states in r²SCAN, and a calculation can end in one that is up to 0.1 eV per atom above the lowest.", "A partly filled 5f shell has several states in r²SCAN, and a calculation can end in one that is up to 0.1 eV per atom above the lowest, with another gap and another ranking of the magnetic orders.", "The moments on neptunium are the spins alone, without the orbital moment, which opposes the spin and is usually as large or larger. The real moments on neptunium, and their order, may be quite different, or they may vanish.", "r²SCAN puts the filled 5f levels of neptunium too high and the empty ones too low, so the real gap may be much wider than r²SCAN's.", "With spin–orbit coupling a gap in r²SCAN+rVV10 is usually too narrow, so it needn't be nearer the real one than the gap without.", "The moment on Ce is the spin alone, without the orbital moment, which opposes the spin and is usually larger."], "caution": "Some of these results are doubtful; see the notes after them.", "structure": {"cell": {"a": 7.47, "b": 12.939, "c": 8.018, "beta": 108.1}, "sites": [["Tl", "2a", 0, 0, 0], ["Tl", "4g", 0, 0.3329, 0], ["Ce", "4h", 0, 0.1666, 0.5], ["Np", "2d", 0, 0.5, 0.5], ["Se", "4i", 0.2413, 0, 0.7126], ["Se", "8j", 0.2354, 0.3352, 0.7114]], "relaxed_in": "r²SCAN+rVV10", "starting_structure": "a calculated one from the Alexandria database"}, "values": {"magnetic_order": "ferromagnetic", "kind_of_order_is_decided_in_this_method": false, "net_moment_μB_per_formula_unit": 6.0, "magnetisation_T": 0.19, "site_moments_μB": {"Ce": 1.03, "Np": 3.69, "Se1": -0.03, "Se2": -0.03}, "with_spin_orbit": {"sizes_of_spin_moments_μB": {"Ce": 1.02, "Np": 3.54}, "net_spin_moment_μB_per_formula_unit": 5.86}, "without_it_on_the_same_k_points": {"sizes_of_spin_moments_μB": {"Ce": 1.03, "Np": 3.69}, "net_spin_moment_μB_per_formula_unit": 6.0}}, "ground_state": {"method": "r²SCAN+rVV10", "program": "dft", "energy_above_hull_meV_per_atom": 0}, "notes_on_the_results": {"notes": ["By their coarse meshes of k-points, the list's energies can be several meV off.", "The magnetic order is undecided, since the lowest states are too close to rank with confidence. One of them has opposed spins and no net moment, and the values are for another.", "This is the lowest state found from 12 collinear starts. The list's distances and energies, per Ce or Np atom, are from rougher runs with fewer k-points, on the structure relaxed from parallel spins. With the two compared states relaxed and with the full k-points, none of them lies lower. The list leaves out further states, from +3.1 up."]}}